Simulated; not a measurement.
{"formula": "AgMgGaF6", "space_group": "P-31c", "property": "refractive index and optical absorption", "method": {"name": "r²SCAN by independent particles, moved to HSE06's gap, without excitons, local fields, phonons or spin–orbit coupling", "program": "dft", "known_error": "In our tests on 54 crystals with direct gaps over 1.2 eV, it missed the refractive index measured below the gap by 3% on average, while Abbe numbers were about a quarter too high, and absorption near the edge was often only half the measured."}, "notes": ["The onsets rest on HSE06's gap, which is too narrow in such halides, and leave out excitons, which lower a real edge and so take back part of that error. In our tests on five, that gap lay from 1.5 eV under the measured edge of absorption to 0.3 above it.", "The remaining notes are on the crystal's structure and ground state.", "r²SCAN puts Cu's and Ag's filled d levels too high, so such a compound's gap is typically 1 to 2 eV too narrow, and can close."], "caution": "Some of these results are doubtful; see the notes after them.", "structure": {"cell": {"a": 5.202, "c": 10.284}, "sites": [["Ag", "2b", 0, 0, 0], ["Mg", "2c", "1/3", "2/3", 0.25], ["Ga", "2d", "2/3", "1/3", 0.25], ["F", "12i", 0.0132, 0.3806, 0.6482]], "relaxed_in": "r²SCAN", "starting_structure": "a calculated one from the Alexandria database"}, "values": {"refractive_index_at_long_wavelengths": 1.46, "electronic_permittivity": 2.13, "refractive_index_at_589_nm": 1.47, "refractive_index_at_589_nm_by_polarisation": {"across c": 1.47, "along c": 1.46}, "birefringence_at_long_wavelengths": 0.006, "birefringence_at_589_nm": 0.006, "abbe_number": 78, "onset_of_direct_absorption_at_1_per_μm_eV": 5.26, "onset_above_band_gap_eV": 0.7, "onset_of_direct_absorption_at_10_per_μm_eV": 8.0, "direct_absorption_at_589_nm_per_μm": 0, "efficiency_of_an_ideal_solar_cell_0.5_μm_thick_by_direct_absorption_percent": 0.0}, "ground_state": {"method": "r²SCAN", "program": "dft", "energy_above_hull_meV_per_atom": 28, "magnetic_order": "none"}, "notes_on_the_results": {"notes": ["Every transition is moved up by 1.58 eV, which makes the least direct gap 4.56 eV, as in HSE06. That is also its band gap.", "The transition across r²SCAN's least direct gap, at Γ, is forbidden or nearly so: its Kane energy 2|p|²/m is under 0.01 eV. No transition at that point up to 3.0 eV higher has a mean Kane energy of 1 eV.", "Direct absorption that is under 1 per μm, but can still matter in a thick piece, begins at the least direct gap of 4.56 eV.", "The polarisations' onsets lie close together: their spread, from where one reaches 1 per μm to where all do, is 0.07 eV.", "Up to 12 eV, the mean ε₂, smoothed, has peaks of 1.4 at 10.5 eV and 1.3 at 11.6 eV.", "Spin–orbit coupling, which is left out, narrows the band gap by 0.09 eV, and may move the onsets by as much."]}, "run_times": {"this_property": ["HSE06 single point with band energies (18 atoms, 48 k-points, bands at 4 k-points): 32 s on 16 vCPUs (AMD EPYC).", "r²SCAN single point with independent-particle optics, 2 runs (18 atoms, 75 k-points): 14 s (1 k-point for the optics, 29 empty bands) and 4.0 min (53 empty bands) on 4 vCPUs (AMD EPYC).", "Together these used 25 vCPU-minutes."]}}